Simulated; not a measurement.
{"formula": "HfO2", "space_group": "Pca2_1", "property": "dielectric response", "method": {"name": "r²SCAN perturbation theory, at 0 K", "program": "dft", "known_error": "In our tests against measurements, in r²SCAN, electronic permittivities under 5, in transition metals' compounds, were typically 10% off (4 crystals), and static ones from 20 to 40 were 16% off (20, mostly measured at room temperature)."}, "notes": ["The indices and the reflectance, at normal incidence, hold well below the gap and above the vibrations, and the polarisability is by Clausius and Mossotti's relation. A single permittivity is a mean over directions, and the single index and the reflectance follow from the mean electronic permittivity. The principal indices are listed lowest first, and the birefringence is their spread.", "Tensors have x along a and y in the plane of a and b, and a Born tensor is that of the atom at its site's listed position, with a row for each direction of the field. An element's sites are numbered in the structure's order.", "The listed frequencies are harmonic, at Γ and transverse, with each degenerate set given once. Stability away from Γ wasn't calculated.", "The static permittivity is for a cell that keeps its shape, so it leaves out any part from a piezoelectric strain.", "The values leave out spin–orbit coupling.", "The remaining notes are on the crystal's structure and ground state.", "The gap in r²SCAN is typically 20 to 30% too narrow, by our tests."], "values": {"static_permittivity": 21.7, "electronic_permittivity": 4.7, "ionic_permittivity": 17.0, "refractive_index": 2.17, "principal_refractive_indices": [2.149, 2.154, 2.2], "birefringence": 0.052, "reflectance_below_the_gap": 0.136, "electronic_polarisability_Å3_per_formula_unit": 4.4, "static_permittivity_tensor": [[19.2, 0, 0], [0, 23.7, 0], [0, 0, 22.0]], "electronic_permittivity_tensor": [[4.62, 0, 0], [0, 4.84, 0], [0, 0, 4.64]], "born_charges_e": [{"site": "Hf", "mean": 5.21, "tensor": [[5.14, 0.01, 0.04], [0.33, 5.46, -0.15], [-0.04, -0.22, 5.02]]}, {"site": "O1", "mean": -2.64, "tensor": [[-2.47, 0.93, -0.29], [0.75, -2.94, -0.7], [-0.31, -0.65, -2.49]]}, {"site": "O2", "mean": -2.57, "tensor": [[-2.67, -0.17, -0.24], [-0.11, -2.52, -0.22], [-0.26, -0.18, -2.53]]}], "infrared_active_frequencies_cm-1": [122, 127, 143, 160, 230, 235, 244, 258, 273, 314, 324, 326, 333, 380, 382, 392, 462, 488, 531, 554, 599, 639, 698, 742], "permittivity_that_each_adds": [0.58, 0.06, 0.25, 1.82, 4.01, 0.04, 0.0, 0.23, 2.82, 0.37, 0.02, 0.0, 2.26, 0.03, 1.82, 1.82, 0.5, 0.05, 0.12, 0.02, 0.03, 0.04, 0.0, 0.07], "other_optical_frequencies_cm-1": [126, 139, 152, 310, 410, 487, 586, 660, 684], "highest_polar_longitudinal_frequency_cm-1": 789}, "measured": ["Measured on HfO2 (phase not stated): electronic permittivity 4 (from refractive index squared).", "Measured on HfO2 (phase not stated): electronic permittivity 4 (refractive index squared).", "Measured on HfO2 (P21/c): highest zone-centre phonon 773 cm⁻¹ (Raman scattering).", "Measured on HfO2 (monoclinic, P21/c): highest zone-centre phonon 774 cm⁻¹ (highest Raman-active mode, Raman spectroscopy).", "Measured on HfO2 (phase not stated): refractive index 2.08 (at 600 nm, 298 K).", "Measured on HfO2 (phase not stated): refractive index 1.95 (infrared).", "Measured on HfO2 (orthorhombic ferroelectric, Pca21): static permittivity 30 (approximate value, polycrystalline film)."], "structure": {"cell": {"a": 5.247, "b": 5.03, "c": 5.059}, "sites": [["Hf", "4a", 0.0325, 0.233, 0], ["O", "4a", 0.133, 0.43, 0.3604], ["O", "4a", 0.2321, 0.9612, 0.7499]], "relaxed_in": "r²SCAN", "starting_structure": "a calculated one from the Materials Project"}, "ground_state": {"method": "r²SCAN", "program": "dft", "energy_above_hull_meV_per_atom": 20, "magnetic_order": "none"}, "notes_on_the_results": {"notes": ["Of the 17.0 that the ions add to the mean permittivity, 4.01 comes from the vibration at 230 cm⁻¹ (kinetic energy 83% O and 17% Hf), 2.82 from that at 273 cm⁻¹ (85% O and 15% Hf) and 2.26 from that at 333 cm⁻¹ (87% O and 13% Hf). The lowest vibration that adds 0.1 or more is at 122 cm⁻¹ (73% Hf and 27% O), and adds 0.58. The polar vibrations' mean frequency, weighted by what each adds and taken over inverse squares, is 240 cm⁻¹.", "The lowest optical vibration's kinetic energy is 73% Hf and 27% O, and the highest one's 100% O.", "The remaining notes are on the crystal's structure and ground state.", "The crystal lies 20 meV per atom above another structure of this formula, a measured one (COD 1528988) in space group P2_1/c."]}, "run_times": {"this_property": ["r²SCAN DFPT Γ-point phonons, permittivity and Born charges with their ground state (12 atoms, 96 k-points): 3.4 min on 16 vCPUs (AMD EPYC)."]}}